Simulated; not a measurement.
{"formula": "MgAuZn4", "space_group": "Cmcm", "property": "optical response and colour of a metal", "method": {"name": "r²SCAN", "program": "dft", "known_error": "In our tests on 21 metals, its reflectance near 633 nm missed the measured one by 4 percentage points in the median, but by 19 to 28 in copper, TiN and AuAl₂, and in an earlier test by 38 in VN."}, "notes": ["The spectrum is that of independent particles, without local fields or spin–orbit coupling. The free electrons' damping isn't calculated, but taken as 0.1 eV. The transitions between bands are smeared by 0.1 eV, and their lifetimes, which would smooth peaks and dips, are left out.", "A reflectance is a flat surface's at normal incidence, and the colour is that of its mirror reflection in daylight. They and ε are means over polarisations. The film is free-standing and has that mean ε, and the sunlight is AM1.5G. The sphere is far smaller than the wavelength, and a value for a range is a mean over photon energy. The dip is the lowest clear local minimum from 390 to 750 nm, and its place is only rough.", "The lowest plasmon is taken as the first energy at which ε₁ rises through zero with an ε₂ under 2, or under 5 if that zero is sharp. The strongest peak of energy loss can lie far higher. Over 8 eV ε₁ often grazes zero, so the plasmon can be many eV wide, and another zero could have counted. Its energy hasn't been tested against measurement."], "structure": {"cell": {"a": 3.097, "b": 15.333, "c": 8.173}, "sites": [["Mg", "4c", 0, 0.3975, 0.25], ["Au", "4c", 0, 0.7489, 0.25], ["Zn", "4a", 0, 0, 0], ["Zn", "4c", 0, 0.574, 0.25], ["Zn", "8f", 0, 0.1682, 0.0307]], "relaxed_in": "r²SCAN", "starting_structure": "a calculated one from the Alexandria database"}, "values": {"unscreened_plasma_energy_of_free_electrons_eV": 7.06, "least_unscreened_plasma_energy_over_polarisations_eV": 6.52, "polarisation_of_plasmon_and_onset": "along c", "lowest_plasmon_eV": 11.75, "interband_onset_eV": null, "reflectance_percent": {"450 nm": 80, "550 nm": 77, "633 nm": 79, "650 nm": 79}, "permittivity_at_633_nm": {"ε1": -24, "ε2": 22}, "dip_in_reflectance": {"wavelength_nm": 510, "reflectance_percent": 76}, "interband_ε2": {"0.5 eV": 140, "0.75 eV": 82, "1 eV": 51, "1.25 eV": 34, "1.5 eV": 28, "2 eV": 21, "3 eV": 8.4, "5 eV": 2.5}, "plasmonic_quality_−ε1/ε2_at_633_nm": 1.1, "colour_CIELAB": {"L*": 91, "a*": 2, "b*": -1, "C*": 2}, "sunlight_absorbed_by_an_opaque_piece_percent": 18, "daylight_through_a_10_nm_film_percent": 17, "width_of_hyperbolic_range_eV": 0.0, "absorption_of_a_small_sphere_in_water_um2_per_um3": {"400 to 700 nm": 8.3, "700 to 1350 nm": 2.1}, "mean_interband_ε2_from_800_to_2500_nm": 60}, "ground_state": {"method": "r²SCAN", "program": "dft", "energy_above_hull_meV_per_atom": 68, "magnetic_order": "none"}, "notes_on_the_results": {"notes": ["The free electrons' plasma energy is 7.06 eV (6.8 along a, 6.5 along b and 7.8 along c). The plasmon is given for light polarised along c, where the crystal conducts best. With the transitions between bands, the lowest plasmon lies at 11.75 eV, where that polarisation's ε₁ rises through zero and ε₂, with the free electrons' part, is 1.1.", "For light polarised along c, the ε₂ of the transitions between bands is already over 1 at 0.3 eV, the lowest energy that is looked at, so no onset is given. A clear window, in which it stays under 1 just above the plasmon, is looked for only where the plasmon lies under 5 eV.", "At 633 nm, by axis, ε is −32 + 17i along a, −18 + 32i along b and −22 + 17i along c. Depending on the polarisation, it reflects 86% along a, 72% along b and 79% along c, a contrast of 14 points.", "The absorption of a small sphere of it in water has no strong, clear peak between 0.5 and 5 eV, but rises to 180 μm² per μm³ by 5 eV. The sphere's plasmon needs ε₁ near −3.5 and a small ε₂."]}, "run_times": {"this_property": ["r²SCAN single point with independent-particle optics (12 atoms, 320 k-points, 160-point k-mesh for the optics, 138 bands, k·p interpolation between the k-points): 2.7 min on 4 vCPUs (Intel Xeon)."]}}